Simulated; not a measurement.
{"formula": "Co4CuGa11", "space_group": "P2/m", "property": "plasma frequency and Fermi velocity", "method": {"name": "r²SCAN", "program": "The DFT code and BoltzTraP2 26.3.1", "known_error": "In our tests on 28 metals, its plasma frequencies missed the measured ones by 13% in the median and were mostly too high, most of all in the magnets Fe and FeSn, at 1.7 and 2.6 times the measured."}, "notes": ["BoltzTraP2 interpolated the bands from 666 irreducible k-points. The sums over the Fermi surface are at 300 K, without spin–orbit coupling. The plasma frequency is Drude's, unscreened. All electrons are taken to have one mean free path λ, which isn't calculated. Correlations that make electrons heavier are left out.", "These are the figures of the magnetic order that is given, and can change much with that order.", "The remaining notes are on the crystal's structure and ground state.", "r²SCAN puts the magnetic metals Cr, Fe and Co too low in energy beside many of their compounds, so one that has been made can seem unstable, most of all where that element is among its competing phases."], "caution": "The crystal's structure or ground state is in some doubt; see the notes after the results.", "values": {"plasma_frequency_eV": 2.07, "rms_fermi_velocity_1e5_m_per_s": 2.74, "resistivity_times_mean_free_path_1e-16_ohm_m2": 47.3, "lowest_plasma_frequency_eV": 1.62, "highest_plasma_frequency_eV": 2.54, "resistivity_times_mean_free_path_along_best_axis_1e-16_ohm_m2": 32.1, "resistivity_times_mean_free_path_along_worst_axis_1e-16_ohm_m2": 71.6, "spin_polarisation_of_current_percent": 91}, "structure": {"cell": {"a": 6.174, "b": 6.28, "c": 6.24, "beta": 90.72}, "sites": [["Co", "2m", 0.1623, 0, 0.6399], ["Co", "2n", 0.3472, 0.5, 0.1555], ["Cu", "1a", 0, 0, 0], ["Ga", "1b", 0, 0.5, 0], ["Ga", "1g", 0.5, 0, 0.5], ["Ga", "1h", 0.5, 0.5, 0.5], ["Ga", "4o", 0.146, 0.2304, 0.3271], ["Ga", "4o", 0.3381, 0.2525, 0.853]], "relaxed_in": "r²SCAN", "starting_structure": "a guess, made by putting other elements into another crystal's structure, and relaxing or resizing it with learned potentials"}, "ground_state": {"method": "r²SCAN", "program": "dft", "energy_above_hull_meV_per_atom": 13, "magnetic_order": "ferromagnetic"}, "notes_on_the_results": {"notes": ["The plasma frequency is 2.54 eV along b, 1.93 at 15° from the normal to the bc plane and 1.62 at 15° from c, with a root mean square of 2.07.", "The resistivity times λ is 32.1 × 10⁻¹⁶ Ω m² along b, 54.7 at 4° from a and 71.6 at 4° from the normal to the ab plane, with a harmonic mean of 47.3.", "The mean plasma frequency is 2.02 eV for the majority spin and 0.45 eV for the minority spin, which add in squares. In these sums the two spins have 0.10 and 0.23 states per eV and atom, with root-mean-square velocities of 4.86 and 0.71 × 10⁵ m/s. With one relaxation time, the current's spin polarisation is 91%, in favour of the majority spin.", "The remaining notes are on the crystal's structure and ground state.", "DFT often gives a metal weak moments that the real one lacks, so this one's may not be real."]}, "run_times": {"this_property": ["r²SCAN single point with band energies, 6 runs (16 atoms, 384 k-points, spin-polarised): from 75 s (bands at 257 k-points) to 2.5 min (bands at 320 k-points) on 16 vCPUs, summing to 10 min.", "BoltzTraP2, band interpolation and Boltzmann transport, 3 runs (16 atoms): from 4 s (12 bands, 102 irreducible k-points) to 6 s (13 bands, 666 irreducible k-points) on 4 vCPUs (Intel Xeon), summing to 15 s.", "Together these used 2.8 vCPU-hours."]}}